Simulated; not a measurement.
{"formula": "LiBa3PtO6", "space_group": "R-3c", "property": "electric field gradients and quadrupole couplings", "method": {"name": "r²SCAN", "program": "dft", "known_error": "In our tests on 74 crystals, none a known magnet or with a U, 83 quadrupole couplings lay typically 10% from the measured ones, but small ones can be far off, and in four salts with nearly degenerate d orbitals Fe's Mössbauer splittings were mostly 1.6 to 3 times too large."}, "notes": ["The gradients are for atoms at rest. Vzz is the tensor's principal value of largest size. A coupling is the size of eQVzz/h, for the isotope's tabulated quadrupole moment Q (Stone, IAEA, INDC(NDS)-0833, 2021).", "Spin–orbit coupling is left out, which can move the gradients at and beside Pt. In our tests it moved some heavy elements' by next to nothing, and Bi's in Bi₂Se₃ by over half.", "The gradients are those of the magnetic state, whose order, uneven filling of the orbitals or slight distortion can give a site a gradient or an asymmetry that the structure's symmetry forbids. Where it makes a site's atoms differ, the largest is given. An NQR line leaves out the hyperfine field of that order, which would split it.", "The remaining notes are on the crystal's structure and ground state.", "Without a U, r²SCAN can turn an insulating oxide or halide with moments into a metal.", "The magnetic orders were compared without spin–orbit coupling, which is strong on Pt, and can change which is lowest.", "r²SCAN can give a metal moments that are too large, or that the real one lacks, and can choose the wrong order."], "caution": "Some of these results are doubtful; see the notes after them.", "structure": {"cell": {"a": 10.141, "c": 11.496}, "sites": [["Li", "6a", 0, 0, 0.25], ["Ba", "18e", 0.3576, 0, 0.25], ["Pt", "6b", 0, 0, 0], ["O", "36f", 0.0163, 0.1648, 0.3941]], "relaxed_in": "r²SCAN", "starting_structure": "a guess, made by putting other elements into another crystal's structure, and relaxing or resizing it with learned potentials"}, "values": {"sites": {"Li": {"Vzz_1e21_V_per_m2": -0.1, "asymmetry": 0.0, "Vzz_axis": "along c", "isotope": "7Li", "quadrupole_coupling_size_MHz": 0.096, "highest_NQR_line_MHz": 0.048}, "Ba": {"Vzz_1e21_V_per_m2": 11.0, "asymmetry": 0.69, "isotope": "137Ba", "quadrupole_coupling_size_MHz": 62.5, "highest_NQR_line_MHz": 33.7}, "Pt": {"Vzz_1e21_V_per_m2": null}, "O": {"Vzz_1e21_V_per_m2": 10.8, "asymmetry": 0.0, "isotope": "17O", "quadrupole_coupling_size_MHz": 6.66, "highest_NQR_line_MHz": 2.0}}}, "ground_state": {"method": "r²SCAN", "program": "dft", "energy_above_hull_meV_per_atom": 0, "magnetic_order": "ferromagnetic"}, "notes_on_the_results": {"notes": ["In 10²¹ V/m², Vzz comes out as −2.88 (asymmetry 0.00) at Pt. That isn't given as a value, since it's what is left of large parts that cancel, on which our codes have disagreed.", "At Ba and O, a coarser mesh of k-points may change the gradient by up to a quarter, or by 0.04 × 10²¹ V/m² where it is small.", "The remaining notes are on the crystal's structure and ground state.", "The Pt ions lie on a symmetry axis and, by a rough count from the net moment, may have their d level partly filled. Uniform strains that split it led to no clearly lower state, but no run started from a Jahn–Teller distortion that alternates from ion to ion. So r²SCAN could have missed a gap that needs such a distortion, or an order of the orbitals or charges.", "The ground state's Fermi level lies about 0.3 eV below a gap of about 2.8 eV, with 2 holes between them for every 22 atoms.", "Spin–orbit coupling takes the ground state's largest spin moment from 0.32 to 0.18 μB."]}, "run_times": {"this_property": ["r²SCAN single point with electric field gradients, 2 runs (22 atoms, spin-polarised): 23 s (250 k-points) and 2.0 min (9×9×9 k-mesh) on 16 vCPUs."]}}